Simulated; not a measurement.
{"formula": "CsMg2In2Cl7", "space_group": "R32", "property": "spin–orbit splittings at the band edges", "method": {"name": "r²SCAN with spin–orbit coupling", "program": "dft", "known_error": "In our tests on 11 semiconductors with no atom heavier than tellurium, r²SCAN's split-off energies were typically 5% under the measured ones (in Carrier and Wei, arXiv:cond-mat/0403409), while its gaps are usually too narrow, and its spin splittings have had only one test against measurement (Sakano et al., arXiv:1205.3005)."}, "notes": ["The bands, and so the gap, were made self-consistent with spin–orbit coupling, with no atom moved.", "Coordinates of k are in the reciprocal axes of the conventional cell.", "The remaining notes are on the crystal's structure and ground state.", "The gap of a halide in r²SCAN+rVV10 is typically 25 to 35% too narrow, by our tests."], "values": {"r²SCAN_gap_without_the_coupling_eV": 3.59, "r²SCAN_gap_with_the_coupling_eV": 3.57, "valence_top_at": "Γ", "conduction_bottom_at": "near k = (0.33, 0.33, 0)", "valence_spin_splitting_meV": 0, "valence_spin_splitting_coefficient_α_eV_Å": "under 0.05", "conduction_spin_splitting_meV": 3}, "structure": {"cell": {"a": 6.976, "c": 30.487}, "sites": [["Cs", "3a", 0, 0, 0], ["Mg", "6c", 0, 0, 0.4226], ["In", "6c", 0, 0, 0.2023], ["Cl", "3b", 0, 0, 0.5], ["Cl", "18f", 0.0135, 0.3989, 0.9315]], "relaxed_in": "r²SCAN+rVV10", "starting_structure": "a calculated one from the Alexandria database"}, "ground_state": {"method": "r²SCAN+rVV10", "program": "dft", "energy_above_hull_meV_per_atom": 120, "magnetic_order": "none"}, "notes_on_the_results": {"notes": ["Without the coupling, neither edge is a threefold level that lies clear of the other bands, so no split-off energy is given.", "Spins at the valence edge: the band's two branches lie within 1 meV of each other. Near Γ they have no splitting that is linear in k, or one with a coefficient under 0.05 eV Å. The fit gives about 0.006, which is too small to be resolved here.", "Spins at the conduction edge: the band's two branches lie 2.8 meV apart. The edge is a valley away from the k-points at which time reversal makes them meet, so it has no linear coefficient. Of such points the band comes nearest to the edge at Γ, 296 meV higher, near which its branches part by 2αk, with α of 0.28 eV Å along [0 0 1] and next to nothing across it."]}, "run_times": {"this_property": ["r²SCAN single point, 2 runs (12 atoms): 15 s (25 k-points) and 20 s (108 k-points) on 4 vCPUs (Intel Xeon).", "r²SCAN single point with band energies, 3 runs (12 atoms, 25 k-points): from 24 s (bands at 16 k-points) to 49 s (bands at 40 k-points) on 4 vCPUs (Intel Xeon), summing to 1.9 min.", "r²SCAN+SOC single point with band energies (12 atoms, 25 k-points, with a search for the band edges over many further k-points): 64 s on 16 vCPUs (Intel Xeon).", "Together these used 27 vCPU-minutes."]}}